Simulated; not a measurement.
{"formula": "Y2Nb2GeSi", "space_group": "P4mm", "property": "magnetic moments under pressure", "method": {"name": "r²SCAN, from cells of slightly less and more volume with the shape and atoms relaxed, at 0 K", "program": "dft", "known_error": "In our tests of r²SCAN on three strongly magnetic metals, the net moment's fall with pressure was within 12% of the measured one in two of them, but three times too small in YFe₂, and in 29 crystals whose d ln m/d ln V was 1 or more, another meta-GGA found no magnetic order in half, and typically differed by a factor of two in the rest."}, "notes": ["The remaining notes are on the crystal's structure and ground state.", "r²SCAN can give a metal moments that are too large, or that the real one lacks, and can choose the wrong order."], "values": {"log_moment_slope_with_log_volume": -0.17, "hydrostatic_bulk_modulus_GPa": 106}, "structure": {"cell": {"a": 4.006, "c": 7.868}, "sites": [["Y", "1a", 0, 0, 0], ["Y", "1b", 0.5, 0.5, 0.2937], ["Nb", "2c", 0.5, 0, 0.6511], ["Ge", "1a", 0, 0, 0.407], ["Si", "1b", 0.5, 0.5, 0.8848]], "relaxed_in": "r²SCAN", "starting_structure": "a calculated one from the Open Quantum Materials Database"}, "ground_state": {"method": "r²SCAN", "program": "dft", "energy_above_hull_meV_per_atom": 13, "magnetic_order": "ferromagnetic"}, "notes_on_the_results": {"notes": ["With 2% less and more volume (steps of 0.02 in ln V), and the shape and atoms relaxed, in the same magnetic order, the pressure changes by +2.22 and −2.03 GPa, which is a bulk modulus of 106 GPa. Each 1% of volume changes a by 0.31% and c by 0.39%.", "The integral of the spin density's size, which is 0.25 μB per atom, changes by +0.07% when squeezed and by −0.59% when stretched, so d ln m/d ln V is −0.17. The net moment changes by +0.002 and −0.010 μB per formula unit."]}, "run_times": {"this_property": ["r²SCAN relaxation in a fixed cell, 5 runs (6 atoms, 720 k-points, spin-polarised): from 11 s (1 step) to 34 s (4 steps) on 16 vCPUs, summing to 1.8 min."]}}